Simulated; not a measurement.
{"material": "amorphous P₀.₉Si₀.₁O₂.₄₅ on Si", "family": "amorphous insulators on silicon, germanium and other cubic channels", "design": {"channel": "Si", "host": "P", "guest": "Si", "share": 0.1, "nitrogen": 0}, "what": "one periodic stack of amorphous P₀.₉Si₀.₁O₂.₄₅ and Si(001), with two interfaces", "formula": "O104P32Si92", "method": "A stack is periodic, with two abrupt interfaces on Si(001), and has no native oxide, interlayer, hydrogen or fixed charge. The insulator has just enough extra anions to take the electrons of the faces' cut bonds. The insulator was melted and quenched between the faces by the learned potential PET-MAD, with every mass set to 25 u, under restraints that keep the channel whole, its back bonds free of anions, the anions apart and the film unpolarised. Then r²SCAN relaxed it for up to about eight steps at one k-point, with the channel's inner planes held, and lined up the two sides by the potentials at their atoms. The insulator's edges are medians over 6 cells of the glass alone, which PET-MAD quenched and r²SCAN relaxed. They are from PBE0 with 1/ε∞ of exact exchange, in one snapshot of PET-MAD's zero-point and 300 K vibrations. The channel's edges are HSE06's at r²SCAN's lattice, with the valence edge raised as spin–orbit coupling raises r²SCAN's. The code is our DFT code, but for the channel's lattice and spin–orbit shift and the glass's ε∞, which are VASP's.", "check_against_measurements": {"summary": "This method failed its check, against internal photoemission from one group on 12 channels and photoemission from seven groups on silicon. Between channels, a change in the insulator's conduction edge over the channel's valence edge was 0.68 eV off (root mean square), where 0.5 was allowed and predicting no change gives 0.70. A change of insulator was 0.69 eV off for electrons, against 0.64, and 0.87 for holes, against 0.92. Without silica, both were about twice as far off as predicting no change. Against internal photoemission, the conduction edges of insulators other than silica lay 0.5 eV too low on silicon, on average, and 0.5 eV too high on germanium. Barriers for holes were 0.7 eV too high on average, and Al₂O₃'s and HfO₂'s on silicon 0.9 to 2.3 eV too high. Nine of the alloy channels weren't compared, SiGe among them. The channel's gap, which the barrier for electrons subtracts, is unchecked, as are the density, the permittivity and the bonds.", "properties": {}}, "caveats": ["The potential feels no long-range field, and it sets where the ions near the interface end up, and so the interface's dipole. Melting eight pairs again in r²SCAN moved their mean barriers by up to 0.7 eV, and the standard errors leave that out.", "A stack has a gap if r²SCAN gives it over 0.3 eV at its one k-point. The others are averaged in, and the mean is unsound if they are the majority.", "By our own rule, a cell is partly crystallised if its cations' strongest Bragg peak is over half a perfect crystal's. Glassy ones have 0.15 to 0.4 of it, and some lie between.", "The hybrid's gaps of these glasses can miss those of real films by about 2 eV either way. Silica's is 9.9 eV against a measured 8.9 (Afanas'ev and Stesmans, 2000)."], "this_stack": {"electron_barrier_ev": null, "hole_barrier_ev": null, "r2scan_gap_at_one_k_point_ev": 0.061}, "mean_of_all_stacks": {"electron_barrier_ev": null, "hole_barrier_ev": null, "percent_with_a_gap": 30.0}, "partly_crystallised": false, "strongest_bragg_peak_of_the_cations": 0.248, "mean_atom_of_the_channel_faces": {"bonds_to_insulator_anions": 2.125, "bonds_to_insulator_cations": 0.0, "bonds_along_the_face": 0.0, "share_with_under_four_bonds": 0.0}, "largest_force_left_ev_angstrom": 0.14, "quench_ps": 13.8, "structure_from_learned_potential": {"lattice_angstrom": [[10.88, 0.0, 0.0], [0.0, 10.88, 0.0], [0.0, 0.0, 36.992]], "sites_fractional": [["Si", 0.9809, 0.982, 0.3689], ["Si", 0.249, 0.3338, 0.3886], ["Si", 0.0256, 0.5347, 0.3656], ["Si", 0.2437, 0.7253, 0.3649], ["Si", 0.5187, 0.0167, 0.3684], ["Si", 0.7207, 0.2236, 0.3673], ["Si", 0.4933, 0.4765, 0.3688], ["Si", 0.7753, 0.772, 0.3711], ["Si", 0.1335, 0.3766, 0.3339], ["Si", 0.3774, 0.1218, 0.3314], ["Si", 0.1302, 0.877, 0.3332], ["Si", 0.3824, 0.6145, 0.3299], ["Si", 0.6213, 0.3666, 0.3296], ["Si", 0.8736, 0.1232, 0.3322], ["Si", 0.6284, 0.8738, 0.3324], ["Si", 0.8741, 0.6316, 0.3313], ["Si", 0.0024, 0.251, 0.2966], ["Si", 0.2509, 0.0014, 0.2952], ["Si", 0.0031, 0.7534, 0.2947], ["Si", 0.2511, 0.4975, 0.2938], ["Si", 0.4955, 0.2455, 0.2936], ["Si", 0.7496, 0.9999, 0.2944], ["Si", 0.5023, 0.75, 0.2951], ["Si", 0.7499, 0.4992, 0.2955], ["Si", 0.125, 0.125, 0.2573], ["Si", 0.375, 0.375, 0.2573], ["Si", 0.125, 0.625, 0.2573], ["Si", 0.375, 0.875, 0.2573], ["Si", 0.625, 0.125, 0.2573], ["Si", 0.875, 0.375, 0.2573], ["Si", 0.625, 0.625, 0.2573], ["Si", 0.875, 0.875, 0.2573], ["Si", 0.0, 0.0, 0.2206], ["Si", 0.25, 0.25, 0.2206], ["Si", 0.0, 0.5, 0.2206], ["Si", 0.25, 0.75, 0.2206], ["Si", 0.5, 0.0, 0.2206], ["Si", 0.75, 0.25, 0.2206], ["Si", 0.5, 0.5, 0.2206], ["Si", 0.75, 0.75, 0.2206], ["Si", 0.125, 0.375, 0.1838], ["Si", 0.375, 0.125, 0.1838], ["Si", 0.125, 0.875, 0.1838], ["Si", 0.375, 0.625, 0.1838], ["Si", 0.625, 0.375, 0.1838], ["Si", 0.875, 0.125, 0.1838], ["Si", 0.625, 0.875, 0.1838], ["Si", 0.875, 0.625, 0.1838], ["Si", 0.0, 0.25, 0.1471], ["Si", 0.25, 0.0, 0.1471], ["Si", 0.0, 0.75, 0.1471], ["Si", 0.25, 0.5, 0.1471], ["Si", 0.5, 0.25, 0.1471], ["Si", 0.75, 0.0, 0.1471], ["Si", 0.5, 0.75, 0.1471], ["Si", 0.75, 0.5, 0.1471], ["Si", 0.125, 0.125, 0.1103], ["Si", 0.375, 0.375, 0.1103], ["Si", 0.125, 0.625, 0.1103], ["Si", 0.375, 0.875, 0.1103], ["Si", 0.625, 0.125, 0.1103], ["Si", 0.875, 0.375, 0.1103], ["Si", 0.625, 0.625, 0.1103], ["Si", 0.875, 0.875, 0.1103], ["Si", 0.9997, 0.998, 0.0743], ["Si", 0.2498, 0.2501, 0.0736], ["Si", 0.002, 0.496, 0.0735], ["Si", 0.2527, 0.7516, 0.0748], ["Si", 0.4997, 0.0016, 0.0707], ["Si", 0.7504, 0.2474, 0.0723], ["Si", 0.5041, 0.496, 0.0741], ["Si", 0.7481, 0.7571, 0.0735], ["Si", 0.1376, 0.3826, 0.0361], ["Si", 0.371, 0.1299, 0.0342], ["Si", 0.1265, 0.8746, 0.0389], ["Si", 0.3822, 0.629, 0.0404], ["Si", 0.6237, 0.3703, 0.0348], ["Si", 0.8851, 0.1261, 0.0366], ["Si", 0.6314, 0.8808, 0.0329], ["Si", 0.877, 0.6299, 0.0398], ["Si", 0.0315, 0.2355, 0.0014], ["Si", 0.2221, 0.0184, 0.0005], ["Si", 0.0345, 0.7169, 0.0046], ["Si", 0.2649, 0.5262, 0.997], ["Si", 0.4552, 0.2941, 0.9989], ["Si", 0.7552, 0.0169, 0.9976], ["Si", 0.5293, 0.721, 0.0022], ["Si", 0.739, 0.5213, 0.0044], ["P", 0.3912, 0.673, 0.9354], ["O", 0.911, 0.7547, 0.7972], ["O", 0.1272, 0.6028, 0.9998], ["O", 0.0295, 0.4502, 0.4708], ["O", 0.3799, 0.325, 0.5841], ["P", 0.7239, 0.1533, 0.4949], ["O", 0.1156, 0.8918, 0.9186], ["O", 0.3968, 0.2407, 0.8126], ["P", 0.515, 0.3366, 0.8062], ["O", 0.7609, 0.3031, 0.9326], ["P", 0.6577, 0.4351, 0.6236], ["O", 0.0792, 0.6047, 0.8032], ["P", 0.0207, 0.3739, 0.8842], ["O", 0.3097, 0.0152, 0.9043], ["O", 0.1193, 0.8038, 0.5287], ["O", 0.0658, 0.6631, 0.9083], ["O", 0.7392, 0.5967, 0.8075], ["O", 0.9411, 0.4418, 0.9146], ["O", 0.8804, 0.8766, 0.3798], ["O", 0.0193, 0.2734, 0.4228], ["P", 0.0505, 0.412, 0.4339], ["O", 0.72, 0.8308, 0.8251], ["P", 0.4116, 0.4499, 0.5931], ["P", 0.5665, 0.116, 0.953], ["O", 0.5727, 0.4079, 0.6577], ["O", 0.1708, 0.5746, 0.5321], ["O", 0.8129, 0.9597, 0.9598], ["O", 0.5646, 0.2959, 0.4377], ["O", 0.7239, 0.7075, 0.4067], ["O", 0.7366, 0.6776, 0.4701], ["O", 0.4679, 0.6043, 0.9109], ["O", 0.2568, 0.2235, 0.7571], ["O", 0.4923, 0.2365, 0.9587], ["O", 0.7717, 0.2614, 0.4692], ["O", 0.447, 0.0041, 0.733], ["Si", 0.6564, 0.6049, 0.4341], ["O", 0.0326, 0.4768, 0.8551], ["O", 0.9983, 0.7787, 0.9656], ["P", 0.7796, 0.8608, 0.9302], ["O", 0.769, 0.2944, 0.4038], ["O", 0.3531, 0.558, 0.774], ["O", 0.5734, 0.7759, 0.5076], ["O", 0.4596, 0.7534, 0.965], ["O", 0.6346, 0.1877, 0.5218], ["O", 0.437, 0.9238, 0.6685], ["O", 0.4727, 0.9417, 0.4047], ["P", 0.6533, 0.0454, 0.88], ["O", 0.2625, 0.9286, 0.9672], ["O", 0.5259, 0.642, 0.661], ["O", 0.9029, 0.8357, 0.9088], ["O", 0.5206, 0.6302, 0.4531], ["P", 0.0903, 0.9183, 0.7489], ["O", 0.5046, 0.3788, 0.7643], ["O", 0.8501, 0.0834, 0.5066], ["O", 0.0367, 0.064, 0.4018], ["O", 0.1297, 0.6368, 0.3774], ["O", 0.2965, 0.5957, 0.9576], ["Si", 0.457, 0.5072, 0.7461], ["O", 0.1077, 0.7879, 0.7681], ["O", 0.7257, 0.4699, 0.4452], ["O", 0.9532, 0.0915, 0.9062], ["O", 0.3302, 0.6539, 0.8379], ["P", 0.9102, 0.1392, 0.8718], ["O", 0.1873, 0.4254, 0.4195], ["O", 0.2457, 0.9578, 0.4207], ["O", 0.626, 0.1139, 0.3797], ["O", 0.2252, 0.196, 0.4052], ["O", 0.9639, 0.3026, 0.967], ["Si", 0.4645, 0.7238, 0.4819], ["P", 0.7129, 0.7299, 0.5081], ["P", 0.0864, 0.4662, 0.8143], ["O", 0.3993, 0.8382, 0.46], ["P", 0.7625, 0.7285, 0.8028], ["O", 0.9971, 0.9269, 0.7215], ["O", 0.1876, 0.1514, 0.821], ["O", 0.064, 0.0108, 0.782], ["P", 0.5253, 0.9543, 0.6969], ["O", 0.3878, 0.3804, 0.384], ["O", 0.2261, 0.9501, 0.7378], ["Si", 0.4618, 0.5071, 0.6655], ["O", 0.5563, 0.4833, 0.5949], ["O", 0.3822, 0.8131, 0.7708], ["O", 0.3445, 0.0324, 0.7906], ["O", 0.3601, 0.6682, 0.5084], ["O", 0.4545, 0.4562, 0.8268], ["O", 0.9721, 0.4836, 0.4045], ["O", 0.3583, 0.4012, 0.9901], ["O", 0.6876, 0.7955, 0.6371], ["O", 0.1395, 0.9301, 0.8438], ["P", 0.6436, 0.7168, 0.7293], ["P", 0.068, 0.6823, 0.5214], ["O", 0.7232, 0.5616, 0.6355], ["O", 0.1229, 0.1207, 0.4654], ["P", 0.099, 0.0343, 0.8226], ["P", 0.8208, 0.9641, 0.4818], ["P", 0.8641, 0.3754, 0.9451], ["O", 0.7421, 0.3419, 0.6118], ["O", 0.3639, 0.5559, 0.567], ["P", 0.2951, 0.17, 0.7911], ["O", 0.3127, 0.781, 0.9171], ["O", 0.2293, 0.4486, 0.8204], ["P", 0.3545, 0.8809, 0.4222], ["P", 0.1068, 0.1524, 0.4278], ["O", 0.6742, 0.1346, 0.9817], ["O", 0.6222, 0.6067, 0.995], ["O", 0.9665, 0.616, 0.7419], ["O", 0.9065, 0.9248, 0.4543], ["O", 0.5544, 0.8127, 0.7166], ["O", 0.7222, 0.7528, 0.946], ["O", 0.6962, 0.0357, 0.4684], ["P", 0.6931, 0.3329, 0.4389], ["O", 0.342, 0.4336, 0.507], ["O", 0.4063, 0.4895, 0.7054], ["O", 0.619, 0.1304, 0.914], ["O", 0.9718, 0.0942, 0.8358], ["O", 0.6389, 0.025, 0.6962], ["P", 0.3112, 0.5455, 0.5261], ["P", 0.343, 0.5442, 0.8164], ["O", 0.7807, 0.8635, 0.5095], ["O", 0.3332, 0.7581, 0.4], ["O", 0.1314, 0.3157, 0.8975], ["P", 0.0274, 0.7786, 0.9237], ["P", 0.2595, 0.9132, 0.9243], ["O", 0.0281, 0.3703, 0.7935], ["P", 0.3565, 0.9362, 0.7581], ["O", 0.7478, 0.6585, 0.5395], ["O", 0.9189, 0.284, 0.8671], ["O", 0.3649, 0.4938, 0.6321], ["O", 0.7187, 0.6698, 0.6957], ["O", 0.5842, 0.5389, 0.3966], ["O", 0.7689, 0.1153, 0.8636], ["P", 0.6646, 0.6794, 0.6543], ["O", 0.5722, 0.6038, 0.7437], ["O", 0.5546, 0.0299, 0.8547], ["O", 0.7029, 0.9259, 0.8998], ["O", 0.7292, 0.7632, 0.7583], ["O", 0.8279, 0.4866, 0.9697], ["P", 0.0058, 0.6838, 0.7733], ["O", 0.5068, 0.9983, 0.9609], ["O", 0.1229, 0.1244, 0.9878]]}, "structure_after_r2scan": {"lattice_angstrom": [[10.88, 0.0, 0.0], [0.0, 10.88, 0.0], [0.0, 0.0, 36.992]], "sites_fractional": [["Si", 0.9785, 0.9845, 0.3682], ["Si", 0.2418, 0.3378, 0.3869], ["Si", 0.0212, 0.5354, 0.3655], ["Si", 0.2392, 0.7248, 0.3634], ["Si", 0.5208, 0.0161, 0.3696], ["Si", 0.7192, 0.2268, 0.3689], ["Si", 0.486, 0.4814, 0.3674], ["Si", 0.7737, 0.7759, 0.3698], ["Si", 0.1285, 0.3782, 0.3323], ["Si", 0.3819, 0.116, 0.3302], ["Si", 0.1275, 0.8788, 0.3334], ["Si", 0.3783, 0.6165, 0.3287], ["Si", 0.6211, 0.3694, 0.331], ["Si", 0.8704, 0.1268, 0.333], ["Si", 0.6266, 0.8767, 0.3308], ["Si", 0.8706, 0.6318, 0.3303], ["Si", 0.9998, 0.2499, 0.2962], ["Si", 0.2486, 0.9994, 0.2949], ["Si", 0.0029, 0.7537, 0.2946], ["Si", 0.2496, 0.4977, 0.2932], ["Si", 0.4979, 0.2485, 0.2941], ["Si", 0.7503, 0.0029, 0.2942], ["Si", 0.5006, 0.75, 0.2945], ["Si", 0.7482, 0.4979, 0.2951], ["Si", 0.125, 0.125, 0.2573], ["Si", 0.375, 0.375, 0.2573], ["Si", 0.125, 0.625, 0.2573], ["Si", 0.375, 0.875, 0.2573], ["Si", 0.625, 0.125, 0.2573], ["Si", 0.875, 0.375, 0.2573], ["Si", 0.625, 0.625, 0.2573], ["Si", 0.875, 0.875, 0.2573], ["Si", 0.0, 0.0, 0.2206], ["Si", 0.25, 0.25, 0.2206], ["Si", 0.0, 0.5, 0.2206], ["Si", 0.25, 0.75, 0.2206], ["Si", 0.5, 0.0, 0.2206], ["Si", 0.75, 0.25, 0.2206], ["Si", 0.5, 0.5, 0.2206], ["Si", 0.75, 0.75, 0.2206], ["Si", 0.125, 0.375, 0.1838], ["Si", 0.375, 0.125, 0.1838], ["Si", 0.125, 0.875, 0.1838], ["Si", 0.375, 0.625, 0.1838], ["Si", 0.625, 0.375, 0.1838], ["Si", 0.875, 0.125, 0.1838], ["Si", 0.625, 0.875, 0.1838], ["Si", 0.875, 0.625, 0.1838], ["Si", 0.0, 0.25, 0.1471], ["Si", 0.25, 0.0, 0.1471], ["Si", 0.0, 0.75, 0.1471], ["Si", 0.25, 0.5, 0.1471], ["Si", 0.5, 0.25, 0.1471], ["Si", 0.75, 0.0, 0.1471], ["Si", 0.5, 0.75, 0.1471], ["Si", 0.75, 0.5, 0.1471], ["Si", 0.125, 0.125, 0.1103], ["Si", 0.375, 0.375, 0.1103], ["Si", 0.125, 0.625, 0.1103], ["Si", 0.375, 0.875, 0.1103], ["Si", 0.625, 0.125, 0.1103], ["Si", 0.875, 0.375, 0.1103], ["Si", 0.625, 0.625, 0.1103], ["Si", 0.875, 0.875, 0.1103], ["Si", 0.9984, 0.9976, 0.0731], ["Si", 0.2571, 0.2432, 0.0748], ["Si", 0.9965, 0.5013, 0.0746], ["Si", 0.2531, 0.7521, 0.0743], ["Si", 0.501, 0.0007, 0.0703], ["Si", 0.7463, 0.2505, 0.072], ["Si", 0.5014, 0.4999, 0.0737], ["Si", 0.7522, 0.754, 0.0726], ["Si", 0.1155, 0.3588, 0.0446], ["Si", 0.3686, 0.1249, 0.0326], ["Si", 0.1241, 0.8686, 0.0373], ["Si", 0.3904, 0.6403, 0.0388], ["Si", 0.6149, 0.3718, 0.0344], ["Si", 0.8808, 0.1306, 0.0358], ["Si", 0.6365, 0.8814, 0.0327], ["Si", 0.875, 0.623, 0.0366], ["Si", 0.0291, 0.2358, 0.0008], ["Si", 0.2155, 0.0162, 0.9995], ["Si", 0.0433, 0.6997, 0.0035], ["Si", 0.2857, 0.5477, 0.9919], ["Si", 0.4407, 0.2993, 0.9997], ["Si", 0.7513, 0.0225, 0.9973], ["Si", 0.5387, 0.7289, 0.9995], ["Si", 0.7305, 0.5155, 0.0019], ["P", 0.4023, 0.6954, 0.9312], ["O", 0.8566, 0.7808, 0.7826], ["O", 0.1378, 0.58, 0.9983], ["O", 0.0259, 0.4565, 0.4705], ["O", 0.3785, 0.2953, 0.5701], ["P", 0.7102, 0.1898, 0.5022], ["O", 0.1049, 0.8806, 0.9149], ["O", 0.3523, 0.2491, 0.8083], ["P", 0.4625, 0.3549, 0.8034], ["O", 0.7883, 0.261, 0.9401], ["P", 0.6517, 0.411, 0.6244], ["O", 0.9935, 0.6086, 0.7989], ["P", 0.9898, 0.365, 0.8774], ["O", 0.2791, 0.0306, 0.9032], ["O", 0.0837, 0.7452, 0.5034], ["O", 0.0553, 0.6514, 0.9046], ["O", 0.6895, 0.6259, 0.7995], ["O", 0.9214, 0.4297, 0.9109], ["O", 0.8832, 0.8738, 0.3785], ["O", 0.0172, 0.2726, 0.4254], ["P", 0.0477, 0.4128, 0.4342], ["O", 0.6739, 0.8633, 0.8141], ["P", 0.4151, 0.4126, 0.5845], ["P", 0.5485, 0.1237, 0.9537], ["O", 0.5577, 0.3887, 0.6568], ["O", 0.1786, 0.5607, 0.5363], ["O", 0.8191, 0.9707, 0.9599], ["O", 0.5515, 0.3119, 0.4327], ["O", 0.714, 0.715, 0.4043], ["O", 0.7213, 0.6946, 0.4679], ["O", 0.4837, 0.636, 0.9059], ["O", 0.2279, 0.219, 0.7499], ["O", 0.4859, 0.2524, 0.9589], ["O", 0.7468, 0.2869, 0.4716], ["O", 0.4219, 0.0043, 0.7286], ["Si", 0.6409, 0.62, 0.4329], ["O", 0.9868, 0.4725, 0.8496], ["O", 0.0078, 0.7594, 0.9644], ["P", 0.7768, 0.8661, 0.933], ["O", 0.7649, 0.2993, 0.4055], ["O", 0.2976, 0.5613, 0.762], ["O", 0.5586, 0.8047, 0.5026], ["O", 0.4618, 0.7685, 0.9636], ["O", 0.6536, 0.2417, 0.5338], ["O", 0.4091, 0.969, 0.6608], ["O", 0.4722, 0.9384, 0.4049], ["P", 0.6319, 0.0377, 0.8823], ["O", 0.2432, 0.9265, 0.965], ["O", 0.4917, 0.6173, 0.6517], ["O", 0.8918, 0.8222, 0.9109], ["O", 0.5051, 0.6485, 0.4513], ["P", 0.0682, 0.9088, 0.7424], ["O", 0.4583, 0.3854, 0.7604], ["O", 0.8349, 0.1071, 0.5041], ["O", 0.0284, 0.0664, 0.4018], ["O", 0.1267, 0.6355, 0.3764], ["O", 0.3114, 0.6046, 0.9519], ["Si", 0.409, 0.5039, 0.738], ["O", 0.0676, 0.7787, 0.7623], ["O", 0.7115, 0.4852, 0.4426], ["O", 0.9358, 0.0722, 0.8964], ["O", 0.2477, 0.6639, 0.824], ["P", 0.8809, 0.1288, 0.8649], ["O", 0.1832, 0.4264, 0.4188], ["O", 0.2416, 0.9617, 0.4106], ["O", 0.6245, 0.1157, 0.3806], ["O", 0.217, 0.1985, 0.4017], ["O", 0.9877, 0.3308, 0.9685], ["Si", 0.4474, 0.7385, 0.481], ["P", 0.6962, 0.7537, 0.5049], ["P", 0.0162, 0.469, 0.8065], ["O", 0.3706, 0.8465, 0.4587], ["P", 0.71, 0.7569, 0.7925], ["O", 0.9908, 0.9207, 0.7111], ["O", 0.1469, 0.1517, 0.8128], ["O", 0.0329, 0.0054, 0.7737], ["P", 0.4927, 0.9569, 0.6917], ["O", 0.3802, 0.3816, 0.3804], ["O", 0.2095, 0.9302, 0.736], ["Si", 0.4367, 0.479, 0.6582], ["O", 0.5589, 0.4368, 0.5914], ["O", 0.3817, 0.8195, 0.7707], ["O", 0.3188, 0.0374, 0.7867], ["O", 0.3556, 0.6751, 0.5096], ["O", 0.3831, 0.4726, 0.8191], ["O", 0.9683, 0.4798, 0.4038], ["O", 0.3284, 0.4006, 0.9925], ["O", 0.6442, 0.7769, 0.6268], ["O", 0.1023, 0.9313, 0.8369], ["P", 0.5861, 0.72, 0.7202], ["P", 0.0536, 0.6448, 0.5282], ["O", 0.7017, 0.5475, 0.6333], ["O", 0.1341, 0.1127, 0.4632], ["P", 0.0613, 0.0325, 0.8147], ["P", 0.7757, 0.9991, 0.4795], ["P", 0.8694, 0.3649, 0.9456], ["O", 0.7481, 0.3233, 0.6186], ["O", 0.3866, 0.5305, 0.56], ["P", 0.2602, 0.1721, 0.7852], ["O", 0.3149, 0.7966, 0.9142], ["O", 0.161, 0.4541, 0.8048], ["P", 0.3454, 0.8825, 0.4191], ["P", 0.1059, 0.1519, 0.427], ["O", 0.6538, 0.1289, 0.9833], ["O", 0.6149, 0.6025, 0.9914], ["O", 0.9175, 0.6214, 0.7329], ["O", 0.8239, 0.9784, 0.4434], ["O", 0.4906, 0.8044, 0.7028], ["O", 0.7152, 0.7682, 0.953], ["O", 0.6459, 0.0751, 0.481], ["P", 0.6794, 0.3476, 0.4381], ["O", 0.3347, 0.4466, 0.4957], ["O", 0.37, 0.4705, 0.6969], ["O", 0.6095, 0.1318, 0.9155], ["O", 0.932, 0.0924, 0.8265], ["O", 0.6202, 0.0002, 0.6934], ["P", 0.314, 0.5422, 0.5222], ["P", 0.2726, 0.5527, 0.8042], ["O", 0.7684, 0.8852, 0.5049], ["O", 0.3305, 0.757, 0.398], ["O", 0.1057, 0.3075, 0.8862], ["P", 0.0216, 0.7656, 0.9218], ["P", 0.2435, 0.9206, 0.9221], ["O", 0.9504, 0.3736, 0.7876], ["P", 0.3393, 0.9358, 0.7564], ["O", 0.7275, 0.6849, 0.5371], ["O", 0.8837, 0.2748, 0.8631], ["O", 0.3548, 0.4479, 0.6226], ["O", 0.6724, 0.6731, 0.6891], ["O", 0.5656, 0.5548, 0.3955], ["O", 0.737, 0.1054, 0.8605], ["P", 0.6284, 0.6649, 0.6469], ["O", 0.5199, 0.6051, 0.7349], ["O", 0.5225, 0.0083, 0.8626], ["O", 0.698, 0.9259, 0.9024], ["O", 0.6608, 0.7831, 0.749], ["O", 0.8102, 0.477, 0.9656], ["P", 0.9496, 0.6901, 0.765], ["O", 0.4724, 0.0155, 0.9606], ["O", 0.1205, 0.1268, 0.9868]]}, "definitions": "The barrier for holes is the channel's valence edge less the insulator's, and that for electrons is the insulator's conduction edge less the channel's. By our own rule, the glass's valence edge passes over one filled level for every 20 anions, which in oxides usually puts it 0.2 to 0.7 eV under the highest, and with nitrogen can put it further. Its conduction edge passes over up to as many empty levels that are spread over fewer than ten atoms.", "notes_on_the_results": {"why_null": "Most of this design's stacks have no gap, so charge can cross their interfaces and pin the line-up. The mean barriers are left null, as are those of each stack with no gap."}, "run_times": ["r²SCAN and HSE06 on the channel's crystal in our DFT code (8 atoms): 26 s on 16 vCPUs (Intel Xeon).", "melt, quench and vibrations of the glass with PET-MAD, 6 runs (107 atoms): 1,215 to 2,774 s each on 4 vCPUs (AMD EPYC, Intel Xeon).", "r²SCAN relaxation of the glass in our DFT code, 6 runs (107 atoms): 667 to 1,378 s each on 16 vCPUs (AMD EPYC, Intel Xeon).", "levels of the glass in our DFT code, once with HSE06 and twice with dielectric-dependent PBE0, 6 runs (107 atoms): 243 to 469 s each on 16 vCPUs (AMD EPYC, Intel Xeon).", "melt and quench of the insulator on the channel with PET-MAD, 10 runs (228 atoms): 528 to 1,552 s each on 16 vCPUs (AMD EPYC, Intel Xeon).", "r²SCAN relaxation of the stack in our DFT code, 10 runs (228 atoms): 185 to 656 s each on 16 vCPUs (AMD EPYC, Intel Xeon)."]}